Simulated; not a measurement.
{"formula": "Ga2O3", "space_group": "R-3c", "property": "point defect", "of": {"defect": "Zn on Ga's site"}, "method": {"name": "r²SCAN supercell at one k-point, searched from several starting structures in PBEsol, corrected for its size, and set against HSE06's band edges, with the energies of the states that are stable or nearly so from a larger supercell of 190 atoms", "program": "VASP 6.6.1, with our DFT code for the band edges and the permittivity, and pydefect 0.10.1 for the correction", "known_error": "Twenty-four acceptors' levels were 0.26 eV from measured ones on average, and mostly too deep, and localised holes were up to 0.8 eV too deep; formation energies were 0.5 eV off for Schottky and Frenkel pairs, nearly all in halides, and a like calculation of neutral oxygen vacancies was 0.8 eV off; those tests had no larger supercell, with which 21 acceptors' error fell from 0.22 to 0.16 eV."}, "notes": ["Charges from +1 to −1 were calculated, in a supercell of 80 atoms whose images lie 10.0 Å apart. There, at one mean-value k-point, away from Γ, VASP relaxed 13 defect structures with PBEsol, and then, with r²SCAN, the best at each charge that the defect held. A relaxation stops, often at its first step in the second functional, once it is predicted to gain under 4 meV more in the first or 8 meV in the second, and that gain is counted. One that runs out of steps may have up to 50 meV left. The size correction (after Kumagai and Oba) uses a static permittivity of 12.3 to 18.0 by axis.", "The remaining notes are on the crystal's structure and ground state.", "The measured crystal that matches it was made under high pressure, and may be only metastable at normal pressure.", "A real form can lie above another if it is made at high pressure or temperature. DFT can also misrank two forms, as r²SCAN puts rutile above anatase, and hcp Co above bcc.", "The gap in r²SCAN is typically 20 to 30% too narrow, by our tests."], "caution": "Some of these results are doubtful; see the notes after them.", "values": {"host_band_gap_eV": 4.62, "stable_charges": null, "transition_levels": [{"charges": "+1/0", "above_valence_band_eV": null, "below_conduction_band_eV": null}, {"charges": "0/-1", "above_valence_band_eV": 1.44, "below_conduction_band_eV": 3.18, "kind": "hole localised at the defect"}], "formation_energy_with_fermi_level_at_valence_band_top_eV": {"+1": null, "0": 2.21, "-1": 3.65}, "formation_energy_with_fermi_level_in_mid_gap_eV": 1.34, "growth_for_these_energies": {"favours_the_defect": "most", "chemical_potentials_from_elements_at_0_K_eV": {"Zn": -2.64, "Ga": -3.52}, "in_equilibrium_with": ["O₂ gas at 1000 K and 1 bar", "solid ZnGa₂O₄ from the Materials Project"]}, "unpaired_electrons": {"+1": 2, "0": 1, "-1": 0}}, "measured": ["Measured on Ga2O3 (β, C2/m): defect level above the valence band 0.79 eV (film, for Zn, deep acceptor, Zn on Ga site, Mg-Zn co-doped, optical absorption)."], "structure": {"cell": {"a": 4.985, "c": 13.441}, "sites": [["Ga", "12c", 0, 0, 0.1446], ["O", "18e", 0.3036, 0, 0.25]], "relaxed_in": "r²SCAN", "starting_structure": "a measured one from the Crystallography Open Database"}, "ground_state": {"method": "r²SCAN", "program": "our DFT code", "energy_above_hull_meV_per_atom": 18, "magnetic_order": "none"}, "notes_on_the_results": {"notes": ["Aligned by the mean electrostatic potential, HSE06's valence-band top lies 0.80 eV below r²SCAN's, and its conduction-band bottom 0.27 eV above r²SCAN's, whose gap is 3.55 eV with the supercell's settings. Unless it is said below, a deep level stays put while those edges move, so its depth changes by that edge's shift.", "With r²SCAN, VASP also relaxed the states that are stable or nearly so in a larger supercell, of 190 atoms whose images lie 13.3 Å apart, and corrected them likewise. That changed their energies by −0.03 eV at +1, +0.03 eV at 0, +0.02 eV at 0 with the hole trapped and −0.02 eV at −1. The results include those changes, while the structures, the relaxation that follows a capture and any other state's energy are the first cell's. Counting from the valence-band top, the first cell alone gave (+1/0) unsettled at 0.77 eV; (0/−1) at 1.48 eV.", "The level (+1/0) isn't settled, since if the localised hole comes out too deep, it comes out too near the valence band. At the level (0/−1) the hole is localised on a single Zn (one with 6 O neighbours). Its energy is taken from the orbital that it empties, in the distorted cell with that orbital filled, since r²SCAN would spread it out, and moves with the valence-band top from r²SCAN to HSE06.", "At a charge of −1, it has 6 O at 1.97 to 2.22 Å, where Ga had 6 O at 1.93 to 2.07 Å. At a charge of +1, with two unpaired electrons and 73% of the atoms' spin on six O and one Zn, it has 6 O at 1.96 to 2.09 Å, where Ga had 6 O at 1.93 to 2.07 Å. At a charge of 0 the defect has the localised hole. 34% of its orbital is on one Zn, with 51% in all on four O nearby. The Zn's 6 bonds to O, of 1.97 to 2.22 Å, change by between −0.16 and +0.02 Å.", "The following capture's numbers are only for information, and aren't settled, since the carrier is loosely trapped, and in GaN such a one's emission came out 0.8 eV too low. At a charge of 0 the defect can capture an electron from the conduction-band bottom, which frees 3.18 eV. The atoms then move, by 1.7 amu^½ Å in mass-weighted distance, and give 0.82 eV to phonons, so the emission peaks at 2.36 eV. Of that relaxation, 0.37 eV is the correction for the cell's size, mostly for the ions' polarisation beyond it. The motion and its forces are only those within the cell. By the forces that set off that motion, the phonons' mean energy is 67 meV, and so the Huang–Rhys factor is 12. That makes the band 0.55 eV wide at half its height in the cold, and 0.60 eV at 300 K. The two states' parabolas cross 1.7 eV up, which is the classical barrier to capture without light. Any error in HSE06's gap passes into these energies.", "This method gives each carrier all of its band edge's move from r²SCAN to HSE06, or none of it, though a carrier may really take a part. Carriers that several atoms near the defect share, or that spread widely only in the larger supercell, are given none, which may leave the calculated state too low at a charge of +1. So the energy at a charge of +1 turns on that, and isn't settled. That leaves the list of stable charges and the level (+1/0) unsettled.", "By this method a hole also traps itself in the perfect crystal, by 0.56 eV, so no more than the rest of its depth binds it to the defect.", "These numbers aren't settled, and are only for information. The charges that came out stable are +1, 0 and −1. With the Fermi level at the valence-band top, the formation energy came out at 1.39 eV at a charge of +1. Counted from the valence-band top, the runs put the level (+1/0) at 0.82 eV.", "O₂ is taken as no richer than at 1000 K and 1 bar, and all else is at 0 K. With the Fermi level less than 0.97 eV below the conduction-band bottom its energy is below zero, so it would form until it had pushed the Fermi level back.", "In GaN, two holes that spread as far over their neighbours as this one still came out about 0.2 eV too deep in the larger supercell. Each charge's spin was chosen in PBEsol, at a k-point that splits degenerate levels, so a higher one may be the true one. Only the nearest neighbours are listed, so longer bonds may be left out. HSE06 often makes so wide a gap too narrow, by a few tenths of an eV or, in the widest, by over 2 eV, so levels may lie further from one edge or both than is given, and one just inside the true gap may be missed. The edges' error also passes into the formation energies of charged states, and of those with a shallow or localised carrier.", "The remaining notes are on the crystal's structure and ground state.", "The crystal lies 18 meV per atom above another structure of this formula, a measured one (COD 2004987) in space group C2/m."]}, "run_times": {"this_property": ["Our DFT code, r²SCAN single point (10 atoms, 98 k-points): 4 s on 4 vCPUs (AMD EPYC).", "Our DFT code, HSE06 single point with band energies (10 atoms, 4×4×4 k-mesh, bands at 1 k-point): 14 s on 16 vCPUs (AMD EPYC).", "Our DFT code, r²SCAN single point with band energies (10 atoms, 6×6×6 k-mesh, bands at 4 k-points): 6 s on 4 vCPUs (AMD EPYC).", "Our DFT code, r²SCAN DFPT Γ-point phonons, permittivity and Born charges with their ground state (10 atoms, 98 k-points, 98-point k-mesh for the density and further k-points of its own for the field's response): 11 s on 16 vCPUs (AMD EPYC).", "pydefect, finite-size charge corrections, 23 runs: 2 to 4 s each on 4 vCPUs, summing to 51 s.", "Its runs, timed or not, include those on the perfect crystal, and any on an element, but not those behind its hull of competing phases."]}}